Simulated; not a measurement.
{"property": "binding of a point defect to a dislocation", "host": "Si", "host_structure": "diamond-cubic", "dislocation": "Lomer edge dislocation", "burgers_vector": "1/2⟨110⟩, 3.85 Å long", "line": "⟨110⟩", "glide_plane": "{001}", "form": "5/7 ring (rings as seen along the line)", "defect": "V in place of Si", "series": ["Substitutes for Si, and its vacancy, at the Lomer edge dislocation in Si, by defect", "V in place of Si at the dislocations of Si, by dislocation", "Substitutional V at the Lomer edge dislocation in diamond-cubic elements, by host"], "definition": "The defect's energy in the perfect crystal less that at its best place found at the core, each over the same cell without it, so that a positive value means attraction. The defect is defined by the atoms added and removed, and may take any shape. The main value has the Fermi level at the middle of each method's own gap, and on each side the charge that HSE06 makes stable there, among those found. The cores' own bands keep their filling.", "cell": "A periodic cell of 560 atoms, 15.4 Å long along the line, has two straight dislocations of opposite sign. Each lies 19 Å from the nearest other, and the cell was strained to cancel its mean stress, except along the line. One dislocation takes the defect.", "method": "Plane-wave PAW DFT in our DFT code, at 0 K, with no vibrations or spin–orbit coupling. Every run has a cutoff of 330 eV (the middle of its fade, and below the program's default for many elements) and Gaussian smearing of 0.01 eV. r²SCAN relaxed the structures, at its own lattice. The values in HSE06 and a dielectric-dependent r²SCAN hybrid (8.5% exact exchange, which is 1/ε∞ in r²SCAN) are single points on those. Each supercell's energy follows our DFT code's search for lower electronic states, magnetic ones included. The reference is a perfect supercell of 576 atoms with the same length along the line. Forces are under 0.02 eV/Å, at the k-point (¼, ¼, ¼). Charged cells have Kumagai and Oba's correction, with r²SCAN's static permittivity (a mean of 11.7), and the two cells are aligned by the potential at the atoms farthest from the cores. A charge counts only where our own test finds its carriers bound to the defect, and not spread through the cell or along a core. A carrier that only a hybrid's own relaxation would trap is missed.", "search": "At the core the learned potential PET-OMat made 65 relaxations, from unlike sites and from random leaps. At each charge of the main search another learned potential relaxed 45 starts. DFT relaxed 15 structures: the lowest of those and some sites picked for their strain or bonding, and at other charges its own lowest. The perfect crystal was searched likewise, with 9 in DFT.", "known_errors": "This kind of calculation missed its small check against measurements. In Si, r²SCAN binds neutral O 44% and neutral B 90% more strongly than measured, and neutral Au 53% more weakly, though measurements average over sites. A weaker check of sites, mostly against images of nitride alloys, passed with 9 of 10: in eight cases in GaN, AlN and diamond (four from one experiment) r²SCAN puts the solute on the observed side of the core, as its size alone would, and in GaN it picks the dislocation that gathers more Al, but not the one that gathers more Mg. Binding energies in other hosts, and the charge levels, are unchecked. In 15 repeats, a cell with 1.8 times the atoms changed r²SCAN's binding by 0.025 eV (3%) on average, and by up to 0.08 eV (20%) for a charged dopant in GaAs. In 5, a longer line changed it by 0.016 eV (1%) on average. In 29 random cases, two searches from different seeds, one twice as wide and neither with exchanges of atoms, gave main values within 0.05 eV in 25. For a vacancy and an interstitial in SiC they differed by 0.6 and 0.7 eV (19 and 66%). In 6 cases the energy at some charge differed by over 0.1 eV, so the other charges and the levels are less sure. On 67 bindings in 14 semiconductors, r²SCAN in VASP differed by 0.024 eV (2%) on average, and at most by 0.18 eV (43%), for Cu in InP. That leaves out five in which VASP ended in another spin state, and those in which it gave no value. In 58 tests of r²SCAN, PBEsol and RPBE on small cells, these settings gave forces within 0.5% of those at 600 eV with the default cores.", "doubts": ["Some of these results are doubtful; see the notes after them."], "charge": {"at_the_core": -1, "in_the_perfect_crystal": -1}, "binding_energy_eV": {"r²SCAN": 1.15, "HSE06": 1.3, "dielectric-dependent r²SCAN hybrid": 1.24}, "by_charge": {"+1": {"r²SCAN at the core": "5 Si at 2.32–2.66 Å, 0.0 μB, but not stable while the clean core is neutral, so the core itself may hold these carriers", "r²SCAN in the perfect crystal": "4 Si at 2.37–2.66 Å, 0.0 μB, and metastable, as freeing carriers to a band gains 0.45 eV"}, "0": {"r²SCAN at the core": "9 Si at 2.49–3.06 Å, 3.0 μB", "r²SCAN in the perfect crystal": "4 Si at 2.44 Å, 1.0 μB"}, "−1": {"r²SCAN at the core": "4 Si at 2.50–2.63 Å, 2.0 μB", "r²SCAN in the perfect crystal": "4 Si at 2.43 Å, 2.0 μB", "binding_eV": {"r²SCAN": 1.15, "HSE06": 1.3}}}, "charge_levels": {"about": "Transitions between the charges that count, in eV above the perfect crystal's valence edge, so with no shallow, hydrogen-like ones. HSE06 has only the charges that r²SCAN makes stable in or near its gap, at the core or in the crystal. The core's are given only within the window in which the clean core stays neutral, as judged by the clean array's bands and by opening a bond to trap two carriers.", "r²SCAN": {"crystal's_gap": 0.77, "in_the_perfect_crystal": {"0/−1": 0.1}, "window": [0.21, 0.54], "at_the_core": "none found", "binding_eV_with_the_Fermi_level_at_the_window's_ends": [1.15, 1.15]}, "HSE06": {"crystal's_gap": 1.15, "in_the_perfect_crystal": {"0/−1": 0.23}, "window": [0.23, 0.93], "at_the_core": "none found", "binding_eV_with_the_Fermi_level_at_the_window's_ends": [1.29, 1.3]}}, "structures_in_r²SCAN": {"about": "Of the main states. Atoms are given in Å from the guest, with z along the line, and at the core y normal to {001}. The crystal's nearest neighbours are 2.36 Å apart. A Löwdin charge depends on its basis, and suits only a comparison of the two places.", "clean_core": {"period_ang": 3.85, "in_7.70_ang_of_line": {"rings_of_3_4_5_or_7_atoms": {"5": 4, "7": 4}, "atoms_without_their_four_usual_neighbours": {}}, "shortest_and_longest_bonds_ang": {"Si–Si": [2.27, 2.56]}, "least_and_greatest_bond_angle_deg": [96, 129]}, "at_the_core": {"ang_from_the_core's_middle": 3.0, "side": "away from the extra half-plane (stretched)", "clean_site's_Voronoi_volume_percent_over_the_crystal's": 20.7, "clean_site's_neighbours": {"Si": 4}, "electron's_potential_energy_at_the_clean_site_over_the_far_atoms'_eV": -0.7, "nearest_atoms": "4 Si at 2.50–2.63 Å", "ang_off_its_site": 0.07, "host_atoms_that_moved_over_0.3_bonds": 0, "Lowdin_charge_e": 0.81, "moment_added_to_the_cell_muB": 2.0, "guest's_Hirshfeld_moment_muB": 2.13, "charge_correction_eV": 0.06, "atoms": ["V 0.00 0.00 0.00", "Si 0.00 -1.58 1.93", "Si 0.00 -1.58 -1.93", "Si -2.35 1.19 0.00", "Si 2.35 1.19 0.00", "Si 0.00 -0.07 3.83", "Si 0.00 -0.07 -3.83", "Si -1.97 -3.01 1.94", "Si 1.97 -3.01 -1.94", "Si -1.97 -3.01 -1.94", "Si 1.97 -3.01 1.94", "Si -2.71 2.52 -1.92", "Si 2.71 2.52 -1.92", "Si -2.71 2.52 1.92", "Si 2.71 2.52 1.92", "Si 4.20 -0.28 0.00", "Si -4.20 -0.28 0.00"]}, "in_the_perfect_crystal": {"nearest_atoms": "4 Si at 2.43 Å", "ang_off_its_site": 0.0, "host_atoms_that_moved_over_0.3_bonds": 0, "Lowdin_charge_e": 0.72, "moment_added_to_the_cell_muB": 2.0, "guest's_Hirshfeld_moment_muB": 1.9, "charge_correction_eV": 0.06, "atoms": ["V 0.00 0.00 0.00", "Si 1.15 -0.81 1.98", "Si 1.15 -0.81 -1.98", "Si -2.30 -0.81 0.00", "Si 0.00 2.43 0.00", "Si 0.01 -0.01 3.86", "Si 0.01 -0.01 -3.86", "Si -3.36 -0.01 1.93", "Si -3.35 -0.01 -1.93", "Si -1.11 3.17 1.93", "Si -1.11 3.17 -1.93", "Si 2.23 3.16 0.00", "Si -2.24 -3.15 0.00", "Si 3.35 -0.01 1.94", "Si 3.35 -0.01 -1.94", "Si 1.12 -3.16 1.94", "Si 1.12 -3.16 -1.94"]}}, "notes_on_the_results": {"doubts": ["So whatever happens over about 5 Å from a core may owe more to the cell than to a lone dislocation."]}, "run_times": ["r²SCAN relaxation of the host alone in the dipole's cell, with a search for lower electronic states, in our DFT code (560 atoms): 302 s on 32 vCPUs (AMD EPYC).", "a search of a defect's sites and shapes, with the learned potential PET-OMat, 2 runs (560 to 576 atoms): 163 to 225 s each on 16 vCPUs (AMD EPYC).", "r²SCAN relaxation of the defect in the dipole's cell, with a search for lower electronic states, in our DFT code, 15 runs (560 atoms): 45 to 160 s each on one H100.", "relaxations with a learned potential, and not DFT, 6 runs (560 to 576 atoms): 4 to 10 s each on one shared H100.", "HSE06 single point of the defect in the dipole's cell, with a search for lower electronic states, in our DFT code, 3 runs (560 atoms): 90 to 181 s each on one H100.", "HSE06 single point of the host alone in the dipole's cell, with a search for lower electronic states, in our DFT code (560 atoms): 49 s on one H100.", "r²SCAN relaxation of carriers that the clean core traps, in the dipole's cell, with a search for lower electronic states, in our DFT code, 2 runs (560 atoms): 529 to 591 s each on 32 vCPUs (AMD EPYC).", "dielectric-dependent r²SCAN hybrid single point of the defect in the dipole's cell, with a search for lower electronic states, in our DFT code (560 atoms): 120 s on one H100.", "dielectric-dependent r²SCAN hybrid single point of the host alone in the dipole's cell, with a search for lower electronic states, in our DFT code (560 atoms): 56 s on one H200.", "r²SCAN relaxation of the host alone in the perfect supercell, with a search for lower electronic states, in our DFT code (576 atoms): 321 s on 32 vCPUs (AMD EPYC).", "r²SCAN relaxation of the defect in the perfect supercell, with a search for lower electronic states, in our DFT code, 9 runs (576 atoms): 48 to 272 s each on one H100.", "HSE06 single point of the defect in the perfect supercell, with a search for lower electronic states, in our DFT code, 2 runs (576 atoms): 68 to 451 s each on one H100.", "HSE06 single point of the host alone in the perfect supercell, with a search for lower electronic states, in our DFT code (576 atoms): 47 s on one H100.", "dielectric-dependent r²SCAN hybrid single point of the defect in the perfect supercell, with a search for lower electronic states, in our DFT code (576 atoms): 76 s on one H100.", "dielectric-dependent r²SCAN hybrid single point of the host alone in the perfect supercell, with a search for lower electronic states, in our DFT code (576 atoms): 56 s on one H200."]}